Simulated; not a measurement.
{"material": "amorphous SiO₂/largely crystalline HfO₂ with an oxide layer of 75% Ti and 25% Lu", "family": "dipole layers between amorphous silica and largely crystalline hafnia", "design": {"dopant": "Ti", "codopant": "Lu", "share": 25}, "added_cations_1e14_per_cm2": {"Lu": 1.81, "Ti": 5.44}, "method": "Learned potentials made this structure. NEP89 quenched the two films, and PET-MAD relaxed them, and then, with every mass set to 25 u, melted the middle of the stack at 5000 K, held it at 3200 K for 4.5 ps, cooled it to 1400 K in 9 ps and then to 100 K, and relaxed it. r²SCAN at 500 eV (PAW, Γ point, dipole correction) then relaxed it for up to 12 steps, towards 0.12 eV/Å. Atoms tagged 0 stayed where the potentials put them, and those tagged 2 moved as one body. The undoped stacks' and crystalline oxides' values were calculated beforehand in the DFT code, with the same PAW files. A threshold shift is the vacuum step of a blank, which is the same stack with a layer of HfO₂, less this stack's.", "check_against_measurements": "This method missed its check: for six elements, differences between mean shifts were 0.32 V off, where 0.25 was allowed and predicting no change gives 0.44. That supports a large change's direction, and not its size. The other quantities are unchecked. No measured shift was compared for Lu. Measured with Ti alone, in other stacks: about +0.25 V for 1 nm of its oxide (Maeng et al., Applied Physics Letters 96, 082905, 2010).", "limits": "There is no silicon channel, gate metal or fixed charge, and the layer was put at the interface by hand. The potentials have no explicit long-range electrostatics. PET-MAD's energies favour large dipoles more than r²SCAN's do, so it probably exaggerates differences between layers. The slab's free faces can set its gap. The melt's height is fixed by an assumed volume for each oxide, which the added thickness mostly repeats.", "note": "This is one small glass. Its step scatters from glass to glass by 0.6 to 1.2 V, depending on the layer, so only the mean of many is a prediction. A state's shares are as the DFT code divides it among the atoms, and another division would give other shares.", "zero_of_the_shifts": "The blank only adds HfO₂ to HfO₂, which should shift nothing, yet its vacuum step lies 0.26 ± 0.05 V from that of the stack with no layer, for an unknown cause. So the zero of these shifts is unsure by about that much, and those from the blank were mostly more negative than the measured ones. This layer's mean shift is negative from the blank and positive from the stack with no layer, so the calculation doesn't show which way it moves a threshold.", "threshold_shift_of_all_cells_V": {"mean": -0.099, "standard_error": 0.064, "cells": 126, "mean_from_the_stack_with_no_layer": 0.167}, "r2SCAN": {"vacuum_step_hafnia_less_silica_eV": 0.028, "slab_gap_eV": 3.086, "highest_filled_state_shares": {"O": 0.95, "Si": 0.0, "Hf": 0.04, "Lu": 0.01, "Ti": 0.01}, "lowest_empty_state_shares": {"O": 0.24, "Si": 0.01, "Hf": 0.04, "Lu": 0.01, "Ti": 0.71}, "threshold_shift_V": -1.819, "largest_force_left_eV_per_angstrom": 0.106, "dopants": {"Lu": {"effective_coordination_number": 5.21, "oxygen_bond_angstrom": 2.189, "share_of_its_oxygens_on_Si": 0.27, "share_of_its_oxygens_on_Hf": 0.64}, "Ti": {"effective_coordination_number": 4.98, "oxygen_bond_angstrom": 1.907, "share_of_its_oxygens_on_Si": 0.23, "share_of_its_oxygens_on_Hf": 0.77}}, "Si_O_Si_bridges": 42, "oxygens_on_one_Si": 11, "O_O_bonds": 0}, "structure_from_the_learned_potentials": {"cell_angstrom": [10.5, 10.5, 29.0], "elements": "O O Si O Si O Si O O O O Si O Si O O Si O O O O O O Si O O O O Si O O O Si Si Si O O Si O O Si O Si O O Si Si O O Si O Si Si O Si Si O O O O O O O O O O O Si O O Si Si Hf O O Hf O Hf Hf O O O O O O Hf O Hf O O O O O Hf Hf O Hf Hf O O Hf Hf O O Hf Hf Hf O O Hf O Hf O O O O O O Hf Hf O O O Hf O Hf O O O O O O O O O O O O Hf O O O Hf Hf O O O Lu O Ti Ti Ti O Ti O Ti Ti O O O O O O O O O Lu", "tags": "11100011000100101010111111001111011110100100110001010000101110011011010122222211221222221121222212211121121121211122221212121121112111112112112111111111111111111111111", "positions_angstrom": [[7.104, 3.796, 10.743], [2.685, 5.61, 10.178], [1.187, 5.954, 10.766], [10.055, 2.446, 9.031], [4.059, 4.326, 6.081], [10.076, 6.903, 7.872], [6.373, 7.765, 11.702], [5.761, 9.506, 15.212], [9.13, 8.247, 5.994], [6.52, 6.773, 7.836], [8.006, 0.011, 5.926], [0.419, 0.285, 12.149], [5.602, 4.932, 6.015], [1.937, 6.441, 5.773], [0.989, 7.29, 9.831], [5.473, 0.71, 6.663], [8.574, 5.209, 14.604], [7.048, 4.171, 8.068], [10.146, 9.506, 11.476], [9.766, 10.467, 7.779], [8.648, 0.356, 10.16], [7.533, 8.934, 11.887], [5.237, 2.401, 9.202], [3.725, 1.818, 9.35], [4.962, 4.805, 9.661], [6.992, 6.258, 11.706], [3.003, 5.303, 5.235], [2.064, 6.485, 7.398], [0.08, 3.44, 15.81], [8.005, 4.452, 13.276], [2.593, 3.104, 9.632], [4.567, 10.367, 12.737], [3.913, 1.186, 6.507], [8.666, 9.324, 10.772], [6.186, 3.75, 9.408], [10.248, 0.556, 13.584], [8.455, 6.777, 14.636], [9.46, 9.825, 6.289], [5.456, 4.249, 12.737], [7.665, 1.368, 8.12], [1.809, 9.397, 6.03], [8.315, 8.18, 9.623], [6.841, 5.403, 7.012], [6.835, 9.361, 8.039], [1.965, 10.405, 12.266], [0.626, 2.914, 10.176], [6.793, 7.977, 8.894], [0.389, 10.054, 5.505], [3.007, 0.001, 5.798], [9.906, 0.651, 15.184], [3.948, 2.685, 5.789], [3.431, 4.624, 9.189], [1.074, 7.456, 8.233], [0.328, 6.162, 5.468], [9.141, 1.09, 8.795], [9.542, 6.713, 6.346], [2.317, 1.465, 17.993], [3.537, 4.511, 7.562], [3.596, 0.761, 10.499], [9.574, 2.203, 15.503], [0.436, 4.48, 10.4], [3.166, 1.264, 7.953], [1.465, 8.93, 7.593], [0.532, 1.767, 11.29], [5.78, 7.939, 10.153], [2.218, 7.992, 5.268], [5.084, 5.376, 15.691], [6.873, 4.704, 12.129], [8.254, 5.712, 6.233], [3.251, 2.243, 12.642], [6.946, 0.243, 7.169], [3.363, 0.716, 12.126], [9.922, 8.855, 23.328], [2.919, 2.358, 21.759], [8.168, 4.762, 23.754], [8.171, 0.948, 22.239], [9.917, 2.36, 21.756], [4.67, 0.948, 22.242], [6.008, 3.708, 16.166], [4.723, 1.838, 19.912], [2.919, 7.606, 21.743], [1.17, 10.0, 23.76], [8.166, 6.346, 20.028], [8.174, 10.004, 23.76], [9.921, 5.078, 21.94], [6.421, 8.856, 23.332], [6.419, 10.332, 21.95], [1.172, 6.193, 22.222], [10.093, 6.356, 18.065], [3.152, 4.098, 18.323], [4.667, 10.003, 23.765], [8.052, 8.95, 19.871], [9.926, 7.606, 21.74], [2.921, 3.611, 23.341], [6.42, 3.614, 23.336], [8.168, 2.318, 23.712], [2.84, 2.58, 19.542], [9.919, 3.612, 23.338], [9.922, 10.332, 21.944], [7.182, 1.35, 17.893], [4.727, 9.235, 17.216], [8.413, 5.142, 18.087], [4.672, 2.316, 23.716], [8.39, 3.691, 19.56], [6.432, 7.588, 19.376], [1.171, 0.947, 22.238], [9.991, 2.484, 19.682], [1.222, 8.929, 19.719], [1.17, 7.557, 23.698], [9.944, 7.698, 19.621], [1.171, 4.756, 23.756], [1.428, 5.235, 18.3], [0.722, 0.088, 16.028], [4.685, 9.135, 19.317], [6.42, 5.079, 21.934], [8.173, 7.564, 23.694], [6.416, 2.358, 21.755], [2.922, 5.076, 21.942], [3.106, 7.921, 19.723], [8.171, 6.196, 22.22], [0.406, 7.892, 15.452], [4.672, 4.76, 23.756], [2.739, 6.77, 18.2], [2.92, 8.854, 23.33], [5.186, 7.264, 17.696], [1.015, 10.416, 18.346], [1.166, 2.313, 23.713], [4.731, 6.613, 20.175], [2.114, 5.732, 16.113], [4.916, 0.759, 16.845], [6.422, 7.609, 21.742], [6.771, 2.052, 15.236], [6.342, 3.975, 18.11], [7.89, 4.586, 15.992], [10.29, 3.952, 17.363], [9.817, 1.073, 18.269], [4.674, 7.563, 23.694], [7.594, 6.881, 17.684], [6.603, 2.455, 19.491], [2.92, 10.331, 21.947], [1.158, 1.141, 20.138], [8.581, 10.279, 15.593], [4.671, 6.195, 22.221], [1.38, 6.332, 14.217], [3.795, 8.002, 15.796], [1.042, 3.733, 19.715], [2.586, 9.386, 17.402], [2.963, 1.543, 15.987], [0.79, 6.28, 12.25], [4.422, 9.027, 14.0], [3.879, 6.337, 16.634], [1.945, 8.954, 15.54], [10.18, 4.749, 14.795], [8.253, 10.319, 18.639], [1.544, 2.984, 15.472], [6.676, 0.558, 16.119], [3.906, 3.718, 13.553], [4.316, 2.988, 15.187], [2.454, 7.993, 13.917], [5.264, 7.843, 12.852], [6.94, 9.408, 17.566], [8.134, 1.137, 20.154], [9.751, 9.108, 18.045], [2.765, 5.028, 13.533], [1.117, 6.387, 20.106], [3.042, 10.286, 14.803], [8.76, 8.126, 16.222]]}, "structure_after_r2SCAN": {"cell_angstrom": [10.5, 10.5, 29.0], "elements": "O O Si O Si O Si O O O O Si O Si O O Si O O O O O O Si O O O O Si O O O Si Si Si O O Si O O Si O Si O O Si Si O O Si O Si Si O Si Si O O O O O O O O O O O Si O O Si Si Hf O O Hf O Hf Hf O O O O O O Hf O Hf O O O O O Hf Hf O Hf Hf O O Hf Hf O O Hf Hf Hf O O Hf O Hf O O O O O O Hf Hf O O O Hf O Hf O O O O O O O O O O O O Hf O O O Hf Hf O O O Lu O Ti Ti Ti O Ti O Ti Ti O O O O O O O O O Lu", "tags": "11100011000100101010111111001111011110100100110001010000101110011011010122222211221222221121222212211121121121211122221212121121112111112112112111111111111111111111111", "positions_angstrom": [[7.256, 3.642, 10.652], [2.753, 5.604, 10.125], [1.263, 5.914, 10.727], [10.055, 2.446, 9.031], [4.059, 4.326, 6.081], [10.076, 6.903, 7.872], [6.633, 7.594, 11.665], [6.156, 9.422, 15.02], [9.13, 8.247, 5.994], [6.52, 6.773, 7.836], [8.006, 0.011, 5.926], [0.619, 0.172, 11.991], [5.602, 4.932, 6.015], [1.937, 6.441, 5.773], [1.019, 7.257, 9.82], [5.473, 0.71, 6.663], [8.943, 5.076, 14.431], [7.048, 4.171, 8.068], [10.322, 9.451, 11.25], [9.766, 10.467, 7.779], [8.67, 0.338, 10.155], [7.752, 8.8, 11.862], [5.286, 2.348, 9.16], [3.782, 1.773, 9.341], [5.027, 4.729, 9.69], [7.299, 6.115, 11.507], [3.003, 5.303, 5.235], [2.064, 6.485, 7.398], [0.46, 3.306, 15.634], [8.352, 4.33, 13.101], [2.678, 3.07, 9.642], [4.818, 10.028, 12.436], [3.913, 1.186, 6.507], [8.782, 9.279, 10.693], [6.244, 3.677, 9.396], [10.428, 0.428, 13.407], [8.847, 6.646, 14.454], [9.46, 9.825, 6.289], [5.761, 4.17, 12.69], [7.665, 1.368, 8.12], [1.809, 9.397, 6.03], [8.358, 8.183, 9.528], [6.841, 5.403, 7.012], [6.835, 9.361, 8.039], [2.146, 10.252, 12.169], [0.7, 2.871, 10.127], [6.793, 7.977, 8.894], [0.389, 10.054, 5.505], [3.007, 0.001, 5.798], [10.262, 0.533, 15.028], [3.948, 2.685, 5.789], [3.504, 4.582, 9.192], [1.074, 7.456, 8.233], [0.328, 6.162, 5.468], [9.141, 1.09, 8.795], [9.542, 6.713, 6.346], [2.769, 1.332, 17.775], [3.537, 4.511, 7.562], [3.696, 0.636, 10.4], [9.94, 2.083, 15.343], [0.522, 4.433, 10.364], [3.166, 1.264, 7.953], [1.465, 8.93, 7.593], [0.729, 1.667, 11.169], [5.874, 7.874, 10.205], [2.218, 7.992, 5.268], [5.53, 5.277, 15.537], [7.16, 4.586, 12.021], [8.254, 5.712, 6.233], [3.609, 1.983, 12.629], [6.946, 0.243, 7.169], [3.596, 0.475, 12.035], [10.404, 8.752, 23.103], [3.4, 2.254, 21.534], [8.649, 4.658, 23.53], [8.652, 0.844, 22.015], [10.398, 2.256, 21.532], [5.151, 0.844, 22.018], [6.395, 3.59, 16.016], [5.189, 1.713, 19.696], [3.4, 7.502, 21.518], [1.652, 9.896, 23.535], [8.64, 6.238, 19.802], [8.655, 9.9, 23.536], [10.402, 4.975, 21.715], [6.902, 8.753, 23.107], [6.9, 10.229, 21.726], [1.654, 6.09, 21.998], [10.529, 6.239, 17.84], [3.619, 3.974, 18.102], [5.148, 9.9, 23.541], [8.537, 8.849, 19.664], [10.407, 7.502, 21.515], [3.402, 3.508, 23.116], [6.901, 3.511, 23.111], [8.65, 2.214, 23.487], [3.307, 2.453, 19.314], [10.4, 3.509, 23.114], [10.403, 10.229, 21.72], [7.618, 1.244, 17.678], [5.141, 9.15, 17.033], [8.843, 5.033, 17.922], [5.153, 2.212, 23.491], [8.85, 3.572, 19.357], [6.896, 7.527, 19.158], [1.652, 0.843, 22.014], [10.453, 2.37, 19.462], [1.689, 8.804, 19.508], [1.652, 7.454, 23.474], [10.418, 7.582, 19.406], [1.652, 4.652, 23.532], [1.873, 5.096, 18.093], [1.124, -0.019, 15.781], [5.099, 9.047, 19.119], [6.902, 4.976, 21.71], [8.655, 7.46, 23.469], [6.897, 2.255, 21.531], [3.404, 4.973, 21.718], [3.577, 7.778, 19.516], [8.652, 6.093, 21.996], [0.793, 7.766, 15.292], [5.153, 4.657, 23.532], [3.184, 6.624, 17.998], [3.402, 8.751, 23.106], [5.597, 7.19, 17.493], [1.46, 10.292, 18.159], [1.648, 2.209, 23.488], [5.215, 6.509, 19.943], [2.543, 5.603, 15.92], [5.313, 0.672, 16.646], [6.904, 7.506, 21.517], [7.135, 1.95, 15.031], [6.762, 3.867, 17.946], [8.277, 4.454, 15.812], [10.705, 3.822, 17.181], [10.267, 0.954, 18.044], [5.155, 7.459, 23.469], [8.006, 6.766, 17.487], [7.064, 2.344, 19.291], [3.402, 10.227, 21.722], [1.616, 1.023, 19.909], [8.964, 10.158, 15.496], [5.152, 6.092, 21.997], [1.731, 6.18, 14.099], [4.205, 7.894, 15.605], [1.512, 3.607, 19.497], [2.995, 9.272, 17.169], [3.344, 1.405, 15.763], [0.918, 6.213, 12.223], [4.801, 8.843, 13.869], [4.321, 6.235, 16.459], [2.332, 8.818, 15.347], [10.546, 4.609, 14.624], [8.708, 10.22, 18.425], [1.92, 2.867, 15.259], [7.072, 0.464, 15.92], [4.2, 3.567, 13.423], [4.661, 2.929, 15.068], [2.822, 7.825, 13.758], [5.615, 7.524, 12.882], [7.32, 9.286, 17.432], [8.61, 1.025, 19.923], [10.209, 8.984, 17.835], [3.024, 4.851, 13.28], [1.582, 6.267, 19.877], [3.44, 10.142, 14.58], [9.17, 7.986, 16.064]]}, "run_times": ["melt and quench of 2 cells with the learned potential PET-MAD, 64 runs (167 atoms): 2,076 to 5,847 s each on 4 vCPUs (AMD EPYC, Intel Xeon).", "r²SCAN relaxation, 128 runs (167 atoms): 122 to 1,165 s each on 16 vCPUs (AMD EPYC, Intel Xeon).", "HSE06 single point, 4 runs (167 atoms): 754 to 1,381 s each on 16 vCPUs (Intel Xeon)."]}